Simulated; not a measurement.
{"formula": "Y2AgC", "space_group": "P2_1/m", "property": "magnetic ground state among collinear orders", "method": {"name": "r²SCAN", "program": "dft", "known_error": "On metals with no moment on V to Ni or in an f shell in our tests, it told rightly whether a magnet has a net moment or is an antiferromagnet in 4 of 7, gave moments to 7 of 18 that have no magnetic order, and made weak magnets' moments several times too large. Its competing phases and elements may have used any of our builds. Put on one zero, their energies agreed within 0.13 meV per atom in nine of ten, but about one magnetic run in fifty ended in another state."}, "notes": ["The moments are spins alone, and a site's is that within a sphere whose radius is about 0.4 of its atom's shortest bond.", "A label such as Y1 counts that element's sites, in the structure's order.", "The polarisation is averaged over about 0.1 eV."], "caution": "Some of these results are doubtful; see the notes after them.", "structure": {"cell": {"a": 6.338, "b": 3.668, "c": 7.609, "beta": 106.67}, "sites": [["Y", "2e", 0.018, 0.25, 0.3128], ["Y", "2e", 0.4766, 0.25, 0.6769], ["Ag", "2e", 0.2865, 0.25, 0.0015], ["C", "2e", 0.7539, 0.25, 0.504]], "relaxed_in": "r²SCAN", "starting_structure": "a calculated one from the Alexandria database"}, "values": {"magnetic_order": "ferromagnetic", "kind_of_order_is_decided_in_this_method": true, "net_moment_μB_per_formula_unit": 0.74, "magnetisation_T": 0.1, "site_moments_μB": {"Y1": 0.09, "Y2": 0.09, "Ag": 0.06, "C": -0.05}, "spin_polarisation_at_fermi_level_percent": 61, "list_of_orders": [{"order": "parallel spins", "energy_meV_per_magnetic_atom": 0}, {"order": "no moments", "energy_meV_per_magnetic_atom": 17.8}]}, "ground_state": {"method": "r²SCAN", "program": "dft", "energy_above_hull_meV_per_atom": 57}, "notes_on_the_results": {"notes": ["By their coarse meshes of k-points, the list's energies can be several meV off.", "DFT often gives a metal weak moments that the real one lacks, so this one's may not be real.", "This is the lowest state found from seven collinear starts. The list's distances and energies, per Y or Ag atom, are from rougher runs with fewer k-points, on the structure relaxed from parallel spins. With the two compared states relaxed and with the full k-points, the best other state lies 16.9 meV per Y or Ag atom higher."]}}